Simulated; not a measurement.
{"formula": "C22H24La2O16", "space_group": "P-1", "property": "relaxed structure and formation energy", "method": {"name": "r²SCAN+rVV10", "program": "dft", "known_error": "On molecular and organic crystals with hydrogen in our tests, none with a Hubbard U, it put 14 formation energies 0.1 eV per atom below their measured enthalpies, and made volumes 5% too small, on average. Its competing phases and elements may have used any of our builds. Put on one zero, their energies agreed within 0.13 meV per atom in nine of ten, but about one magnetic run in fifty ended in another state."}, "notes": ["The hull is built from a list of measured and predicted phases of these elements, in the same method. Most of those were relaxed by a learned potential and then loosely by DFT, which in a few left the potential's cell as it was.", "The formation energy leaves out zero-point energy, which matters with so much hydrogen.", "An organic compound can lie far above the hull and still keep, since its bonds change only over high barriers.", "The groups are judged by their atoms' distances, and leave out bonds to metals.", "A label such as H1 counts that element's sites, in the structure's order.", "The formation energy is relative to double hcp La, H₂ molecules, graphite and O₂ molecules.", "Our list of phases has no other structure of this formula, so none was compared.", "The gap in r²SCAN+rVV10 is typically 20 to 30% too narrow, by our tests."], "caution": "Some of these results are doubtful; see the notes after them.", "values": {"formation_energy_eV_per_atom": -0.842, "energy_above_hull_meV_per_atom": 113, "cohesive_energy_eV_per_atom": 5.21, "band_gap_eV": 3.79, "gap_is_direct": false, "least_direct_gap_eV": 3.9, "density_g_per_cm3": 2.07, "volume_Å3_per_atom": 10.29, "magnetic_order": "none", "covalent_groups_of_non_metals_per_formula_unit": {"C6H8O4": 1, "C8H4O4": 2, "H2O": 4}, "dimensions_of_bonding": 2, "is_polar": false, "nearest_neighbours_Å": {"H–O": 0.98, "H–C": 1.08, "C–O": 1.25, "C–C": 1.39, "La–O": 2.36}, "neighbours": {"La": "9 O at 2.36 to 2.68 Å", "H1, H2, H3, H4, H8, H9, H10 and H12": "1 C at 1.08 to 1.10 Å", "H5": "1 O at 0.99 Å, facing 1 O at 1.75 Å (O–H···O 164°)", "H6, H7 and H11": "1 O at 0.98 to 0.99 Å, facing 1 O at 1.65 to 1.70 Å (O–H···O 164 to 171°)", "C1 and C3": "2 H at 1.09 to 1.10 Å (108 to 109° apart) and 2 C at 1.50 to 1.54 Å (C–C–C 111 to 112°)", "C2, C5 and C11": "2 O at 1.25 to 1.29 Å (119 to 123° apart) and 1 C at 1.48 to 1.50 Å", "C4, C7, C8 and C9": "1 H at 1.08 Å and 2 C at 1.39 to 1.40 Å (C–C–C 120 to 121°)", "C6 and C10": "3 C at 1.39 to 1.49 Å", "O1": "1 C at 1.25 Å", "O2 and O6": "1 C at 1.27 Å and 2 La at 2.56 to 2.68 Å", "O3 and O5": "2 H at 0.98 to 0.99 Å (109° apart) and 1 La at 2.49 to 2.54 Å", "O4, O7 and O8": "1 C at 1.25 to 1.29 Å and 1 La at 2.36 to 2.61 Å"}, "shortest_distances_of_other_pairs_Å": {"La–C": 2.95}, "lowest_mixture_of_other_formulas": [{"formula": "H2O", "space_group": "R-3", "share_of_atoms": 0.445, "formation_energy_eV_per_atom": -1.067, "structure_is_from": "the Materials Project"}, {"formula": "C", "share_of_atoms": 0.336}, {"formula": "La(OH)3", "space_group": "P6_3/m", "share_of_atoms": 0.164, "formation_energy_eV_per_atom": -2.125, "structure_is_from": "the Materials Project"}, {"formula": "La(CO3)(OH)", "space_group": "P2_12_12_1", "share_of_atoms": 0.055, "formation_energy_eV_per_atom": -2.398, "structure_is_by_analogy": true}], "energy_above_that_mixture_meV_per_atom": 113}, "structure": {"cell": {"a": 7.028, "b": 9.909, "c": 10.707, "alpha": 97.8, "beta": 109.84, "gamma": 104.6}, "sites": [["La", "2i", 0.253, 0.4086, 0.0725], ["H", "2i", 0.0454, 0.6688, 0.6978], ["H", "2i", 0.0317, 0.8651, 0.292], ["H", "2i", 0.1045, 0.396, 0.567], ["H", "2i", 0.1402, 0.5835, 0.4352], ["H", "2i", 0.1103, 0.8649, 1.0075], ["H", "2i", 0.2424, 0.1161, 0.9166], ["H", "2i", 0.2215, 0.7738, 0.1053], ["H", "2i", 0.1868, 0.8315, 0.5273], ["H", "2i", 0.2928, 0.655, 0.6958], ["H", "2i", 0.3614, 0.3176, 0.4445], ["H", "2i", 0.4301, 0.2353, 0.9018], ["H", "2i", 0.4166, 0.0411, 0.7209], ["C", "2i", 0.0157, 0.4726, 0.565], ["C", "2i", 0.1025, 0.1237, 0.216], ["C", "2i", 0.1383, 0.5959, 0.6953], ["C", "2i", 0.1354, 0.9564, 0.3774], ["C", "2i", 0.1765, 0.5377, 0.8212], ["C", "2i", 0.1865, 0.0935, 0.3537], ["C", "2i", 0.2224, 0.9381, 0.5091], ["C", "2i", 0.3202, 0.2111, 0.4624], ["C", "2i", 0.3524, 0.056, 0.6182], ["C", "2i", 0.3993, 0.1936, 0.595], ["C", "2i", 0.4706, 0.6756, 0.2927], ["O", "2i", 0.0769, 0.9513, 0.8731], ["O", "2i", 0.0374, 0.5146, 0.8733], ["O", "2i", 0.0899, 0.7969, 0.065], ["O", "2i", 0.2218, 0.2336, 0.1996], ["O", "2i", 0.3452, 0.2144, 0.9571], ["O", "2i", 0.3456, 0.5058, 0.873], ["O", "2i", 0.4013, 0.6876, 0.1682], ["O", "2i", 0.4324, 0.5544, 0.3188]], "relaxed_in": "r²SCAN+rVV10", "before_relaxation": {"source": "a measured one from the Crystallography Open Database", "space_group": "P-1", "cell": {"a": 7.072, "b": 10.182, "c": 10.617, "alpha": 95.84, "beta": 107.34, "gamma": 106.89}, "sites": [["La", "2i", 0.2447, 0.4142, 0.0781], ["H", "2i", 0.0793, 0.6579, 0.6932], ["H", "2i", 0.0802, 0.8889, 0.328], ["H", "2i", 0.0899, 0.405, 0.5616], ["H", "2i", 0.1162, 0.5751, 0.4265], ["H", "2i", 0.127, 0.851, 0.995], ["H", "2i", 0.207, 0.141, 0.908], ["H", "2i", 0.21, 0.774, 0.082], ["H", "2i", 0.2138, 0.8591, 0.5448], ["H", "2i", 0.2851, 0.637, 0.6822], ["H", "2i", 0.3713, 0.3051, 0.4539], ["H", "2i", 0.372, 0.236, 0.894], ["H", "2i", 0.4154, 0.0517, 0.7185], ["C", "2i", 0.0186, 0.4728, 0.5654], ["C", "2i", 0.1247, 0.1272, 0.2303], ["C", "2i", 0.1501, 0.5897, 0.6901], ["C", "2i", 0.1644, 0.9666, 0.3969], ["C", "2i", 0.1866, 0.5377, 0.8202], ["C", "2i", 0.2108, 0.1006, 0.3683], ["C", "2i", 0.2427, 0.9489, 0.5268], ["C", "2i", 0.3364, 0.2157, 0.4725], ["C", "2i", 0.3643, 0.0641, 0.6307], ["C", "2i", 0.4099, 0.1985, 0.6035], ["C", "2i", 0.4649, 0.6739, 0.2881], ["O", "2i", 0.0369, 0.9587, 0.8558], ["O", "2i", 0.041, 0.5048, 0.8698], ["O", "2i", 0.1026, 0.7835, 0.0341], ["O", "2i", 0.2242, 0.2438, 0.2108], ["O", "2i", 0.2882, 0.2237, 0.9361], ["O", "2i", 0.3606, 0.524, 0.8799], ["O", "2i", 0.4048, 0.6862, 0.1646], ["O", "2i", 0.4232, 0.5561, 0.3178]]}}, "measured": ["Measured at 293 K: a = 7.072 Å, b = 10.182 Å, c = 10.617 Å, α = 95.84°, β = 107.34° and γ = 106.89° (Sen et al., New Journal of Chemistry, 2025; COD 7063611). The relaxed volume is 3.6% smaller. In the measured cell, the relaxed fractional coordinates put the farthest atom 0.44 Å from its measured place."], "notes_on_the_results": {"notes": ["DFT reaches this structure both by itself and after a learned potential has taken the relaxation's first steps. No distortion of lower symmetry was looked for, except any that an order of spins or orbitals brings, so the crystal may be unstable against one.", "The crystal's relaxation moved far from the starting structure.", "Through its 9 O, La shares edges with 2 La. That count leaves out C.", "The strongest bonds, judged by their lengths, form layers, and the shortest contact between those is H–O at 1.65 Å. Between atoms other than H it is O–O at 2.63 Å.", "No moments survive from a start with parallel spins.", "The band gap is indirect, from the zone-boundary point k = (0, 0.5, −0.5) to the zone-boundary point k = (0.5, 0, 0). The least direct gap lies at the zone-boundary point k = (0, 0.5, −0.5). Here k is in the reciprocal axes of the conventional cell."]}, "run_times": {"relaxation_and_ground_state": ["The learned potential PET-MAD, first guess at the structure, which DFT may not use (64 atoms): 51 s on 4 vCPUs (AMD EPYC).", "r²SCAN+rVV10 single point, 2 runs (64 atoms, 18 k-points, spin-polarised): 18 to 20 s each on 16 vCPUs (AMD EPYC).", "r²SCAN+rVV10 relaxation, 3 runs (64 atoms): from 38 s (12 k-points, 15 steps) to 54 s (18 k-points, 14 steps) on 16 vCPUs (AMD EPYC), summing to 2.2 min.", "r²SCAN+rVV10 single point with band energies, 2 runs (64 atoms, 18 k-points): 24 s (bands at 29 k-points) and 35 s (bands at 77 k-points) on 16 vCPUs (AMD EPYC).", "Together these used 64 vCPU-minutes."]}}